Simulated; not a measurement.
{"formula": "RuIrZn6", "space_group": "Pmm2", "property": "relaxed structure and formation energy", "method": {"name": "r²SCAN", "program": "dft", "known_error": "On alloys and other crystals with few anions or none in our tests, it missed measured formation enthalpies by 0.05 eV per atom and volumes by 1.5% on average. Its competing phases and elements may have used any of our builds. Put on one zero, their energies agreed within 0.13 meV per atom in nine of ten, but about one magnetic run in fifty ended in another state."}, "notes": ["A learned potential took the relaxation's first steps, and DFT finished it. No distortion of lower symmetry was looked for, except any that an order of spins or orbitals brings, so the crystal may be unstable against one.", "The values with spin–orbit coupling rest on a further run, with no atom moved. All the others leave it out.", "The hull is built from a list of measured and predicted phases of these elements, in the same method. Most of those were relaxed by a learned potential and then loosely by DFT, which in a few left the potential's cell as it was.", "In our tests the cohesive energies of 22 transition metals missed by 0.4 eV per atom on average, and a compound carries its elements' errors in proportion.", "The states at the Fermi level are averaged over about 0.1 eV.", "A label such as Zn1 counts that element's sites, in the structure's order.", "The formation energy is relative to hcp Ru, fcc Ir and hcp Zn.", "Our list of phases has no other structure of this formula, so none was compared."], "caution": "Some of these results are doubtful; see the notes after them.", "structure": {"cell": {"a": 4.25, "b": 5.255, "c": 4.85}, "sites": [["Ru", "1a", 0, 0, 0], ["Ir", "1d", 0.5, 0.5, 0.3231], ["Zn", "1b", 0, 0.5, 0.0104], ["Zn", "1c", 0.5, 0, 0.3072], ["Zn", "2g", 0, 0.2443, 0.5046], ["Zn", "2h", 0.5, 0.2526, 0.8199]], "relaxed_in": "r²SCAN", "before_relaxation": {"source": "a calculated one from the Open Quantum Materials Database", "space_group": "Pmm2", "cell": {"a": 4.297, "b": 5.314, "c": 4.89}, "sites": [["Ru", "1a", 0, 0, 0], ["Ir", "1d", 0.5, 0.5, 0.3285], ["Zn", "1b", 0, 0.5, 0.0167], ["Zn", "1c", 0.5, 0, 0.3065], ["Zn", "2g", 0, 0.2435, 0.5067], ["Zn", "2h", 0.5, 0.2529, 0.8228]]}}, "values": {"formation_energy_eV_per_atom": -0.198, "energy_above_hull_meV_per_atom": 28, "cohesive_energy_eV_per_atom": 2.98, "band_gap_eV": 0.0, "states_at_fermi_level_per_eV_per_atom": 0.28, "unenhanced_sommerfeld_coefficient_mJ_per_K2_per_mol_of_atoms": 0.67, "density_g_per_cm3": 10.51, "volume_Å3_per_atom": 13.54, "magnetic_order": "none", "formation_energy_with_spin_orbit_eV_per_atom": -0.192, "band_gap_with_spin_orbit_eV": 0.0, "states_at_fermi_level_with_spin_orbit_per_eV_per_atom": 0.29, "dimensions_of_bonding": 3, "is_polar": true, "nearest_neighbours_Å": {"Zn–Zn": 2.57, "Ru–Zn": 2.6, "Ir–Zn": 2.61}, "neighbours": {"Ru": "12 Zn at 2.60 to 2.76 Å [anticuboctahedron]", "Ir": "12 Zn at 2.61 to 2.77 Å [anticuboctahedron]", "Zn1": "2 Ir at 2.61 Å, 2 Ru at 2.63 Å and 8 Zn (4 at 2.66, 2 at 2.75 and 2 at 2.80 Å) [anticuboctahedron]", "Zn2": "2 Ru at 2.60 Å, 2 Ir at 2.63 Å and 8 Zn (4 at 2.66, 2 at 2.71 and 2 at 2.82 Å) [anticuboctahedron]", "Zn3": "8 Zn at 2.57 to 2.80 Å, 2 Ir at 2.66 Å and 2 Ru at 2.72 and 2.76 Å [anticuboctahedron]", "Zn4": "8 Zn at 2.60 to 2.82 Å, 2 Ru at 2.65 Å and 2 Ir at 2.74 and 2.77 Å [anticuboctahedron]"}, "shortest_distances_of_other_pairs_Å": {"Ru–Ir": 3.72}, "lowest_mixture_of_other_formulas": [{"formula": "RuZn3", "space_group": "I4/mmm", "share_of_atoms": 0.5, "formation_energy_eV_per_atom": -0.175, "structure_is_from": "the Materials Project"}, {"formula": "Ir3Zn10", "space_group": "Cm", "share_of_atoms": 0.375, "formation_energy_eV_per_atom": -0.266, "structure_is_by_analogy": true}, {"formula": "Ir4Zn9", "space_group": "I4/mmm", "share_of_atoms": 0.125, "formation_energy_eV_per_atom": -0.305, "structure_is_from": "our own calculations"}], "energy_above_that_mixture_meV_per_atom": 28}, "notes_on_the_results": {"notes": ["In a separate calculation of its elastic constants at 0 K, a strain lowered the structure's energy, so it came out mechanically unstable. These values are for it undistorted.", "No lower state came from starting with parallel or opposed spins."]}, "run_times": {"relaxation_and_ground_state": ["The learned potential PET-MAD, first guess at the structure, which DFT may not use (8 atoms): 12 s on 4 vCPUs (Intel Xeon).", "r²SCAN single point, 9 runs (8 atoms): from 9 s (300 k-points, light settings) to 19 s (784 k-points) on 4 vCPUs (AMD EPYC), summing to 2.1 min.", "r²SCAN single point, 4 runs (16 atoms, spin-polarised, light settings): from 15 s (168 k-points) to 18 s (160 k-points) on 16 vCPUs (AMD EPYC), summing to 66 s.", "r²SCAN relaxation, 2 runs (8 atoms): 11 s (360 k-points, 6 steps) and 12 s (784 k-points, 4 steps) on 16 vCPUs (AMD EPYC).", "r²SCAN single point with band energies (8 atoms, 420 k-points, bands at 355 k-points): 12 s on 16 vCPUs (AMD EPYC).", "r²SCAN single point with density of states (8 atoms, 216 k-points, 1,728-point k-mesh for the density of states): 13 s on 16 vCPUs (AMD EPYC).", "r²SCAN+SOC single point with density of states (8 atoms, 216 k-points, 1,728-point k-mesh for the density of states): 34 s on 16 vCPUs (AMD EPYC).", "Together these used 49 vCPU-minutes."]}}